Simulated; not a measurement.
{"formula": "HgHfS2", "space_group": "P3m1", "property": "relaxed structure and formation energy", "method": {"name": "r²SCAN+rVV10", "program": "our DFT code"}, "notes": ["A learned potential took the relaxation's first steps, and DFT finished it. No distortion of lower symmetry was looked for, except any that an order of spins or orbitals brings, so the crystal may be unstable against one.", "The values with spin–orbit coupling rest on a further run, with no atom moved. All the others leave it out. In our tests on six compounds, our DFT code and VASP differed by 0.01 eV per atom on average in the coupling's effect on the formation energy.", "The hull is built from a list of measured and predicted phases of these elements, in the same method. Most of those were relaxed by a learned potential and then loosely by DFT, which in a few left the potential's cell as it was.", "In our tests the cohesive energies of 22 transition metals missed by 0.4 eV per atom on average, and a compound carries its elements' errors in proportion.", "A label such as S1 counts that element's sites, in the structure's order.", "The formation energy is relative to solid Hg, hcp Hf and orthorhombic S₈."], "caution": "Some of these results are doubtful; see the notes after them.", "structure": {"cell": {"a": 3.593, "c": 9.106}, "sites": [["Hg", "1a", 0, 0, 0], ["Hf", "1b", "1/3", "2/3", 0.4783], ["S", "1a", 0, 0, 0.6383], ["S", "1c", "2/3", "1/3", 0.3181]], "relaxed_in": "r²SCAN+rVV10", "before_relaxation": {"source": "a calculated one from the Alexandria database", "space_group": "P3m1", "cell": {"a": 3.631, "c": 9.916}, "sites": [["Hg", "1a", 0, 0, 0], ["Hf", "1b", "1/3", "2/3", 0.4819], ["S", "1a", 0, 0, 0.6284], ["S", "1c", "2/3", "1/3", 0.3353]]}}, "values": {"formation_energy_eV_per_atom": -1.296, "energy_above_hull_meV_per_atom": 58, "cohesive_energy_eV_per_atom": 4.69, "band_gap_eV": 0.21, "gap_is_direct": false, "least_direct_gap_eV": 0.44, "density_g_per_cm3": 7.23, "volume_Å3_per_atom": 25.46, "magnetic_order": "none", "formation_energy_with_spin_orbit_eV_per_atom": -1.275, "band_gap_with_spin_orbit_eV": 0.2, "least_direct_gap_with_spin_orbit_eV": 0.43, "dimensions_of_bonding": 3, "is_polar": true, "nearest_neighbours_Å": {"Hf–S": 2.53, "Hg–S": 3.29}, "neighbours": {"Hg": "4 S (1 at 3.29 and 3 at 3.56 Å) [HgS₄, with angles of 61 and 144°]", "Hf": "6 S (3 at 2.53 and 3 at 2.54 Å) and 6 Hf at 3.59 Å [HfS₆ octahedron]", "S1": "3 Hf at 2.53 Å and 1 Hg at 3.29 Å", "S2": "3 Hf at 2.54 Å and 3 Hg at 3.56 Å"}, "shortest_distances_of_other_pairs_Å": {"Hg–Hg": 3.59}, "lowest_mixture_of_other_formulas": [{"formula": "HfS2", "space_group": "P-3m1", "share_of_atoms": 0.75, "formation_energy_eV_per_atom": -1.806, "structure_is_from": "the Materials Project"}, {"formula": "Hg", "share_of_atoms": 0.25}], "energy_above_that_mixture_meV_per_atom": 58}, "notes_on_the_results": {"notes": ["With a gap as narrow as this crystal's, r²SCAN+rVV10 can put the wrong valley lowest, as it does in Ge.", "Through its 4 S, Hg shares edges with 3 Hf, and corners with 6 Hg (Hg–S–Hg 61°) and 6 Hf. Through its 6 S, Hf shares edges with 3 Hg and 6 Hf, and corners with 6 Hg.", "The crystal's strongest bonds, judged by their lengths, formed layers before its relaxation, and now form a three-dimensional network. A bond that joins them, Hg–S, has shortened from 3.68 to 3.29 Å.", "Another structure of this formula, one from Alexandria in space group P2, lies 9 meV per atom below the crystal. That structure has a formation energy of −1.305 eV per atom and 24.7 Å³ per atom, and is listed with 8 atoms in its primitive cell. On its own mesh of k-points, that structure's gap is zero in r²SCAN+rVV10.", "No moments survive from a start with parallel spins.", "The band gap is indirect, from K to M. The least direct gap lies at M.", "Spin–orbit coupling changes the gap by at most a third, and on average narrows the direct gaps by under a third of the least one, so the bands are taken not to be inverted by it.", "In r²SCAN+rVV10, a gap as narrow as this crystal's is often half the real one, or less."], "on_the_method": {"known_error": "On compounds with a large volume per atom in our tests, it missed measured formation enthalpies by 0.06 eV per atom and volumes by 1.7% on average. Its competing phases and elements may have used any of our builds. Put on one zero, their energies agreed within 0.13 meV per atom in nine of ten, but about one magnetic run in fifty ended in another state."}}, "run_times": {"relaxation_and_ground_state": ["The learned potential PET-MAD, first guess at the structure, which DFT may not use (4 atoms): 18 s on 4 vCPUs (AMD EPYC).", "Our DFT code, r²SCAN+rVV10 single point, 5 runs (4 atoms): from 4 s (144 k-points, light settings) to 11 s (144 k-points, spin-polarised) on 4 vCPUs, summing to 34 s.", "Our DFT code, r²SCAN+rVV10 relaxation, 2 runs (4 atoms): 8 s (192 k-points, 6 steps) and 19 s (432 k-points, 4 steps) on 4 vCPUs.", "Our DFT code, r²SCAN+rVV10 single point with band energies, 2 runs (4 atoms, 243 k-points): 9 s (bands at 140 k-points) and 11 s (bands at 27 k-points) on 4 vCPUs.", "Our DFT code, r²SCAN+rVV10+SOC single point with band energies (4 atoms, 144 k-points, bands at 11 k-points): 7 s on 4 vCPUs (AMD EPYC).", "Our DFT code, r²SCAN+rVV10+SOC single point with band energies (4 atoms, 144 k-points, with a search for the band edges over many further k-points): 7 s on 16 vCPUs (AMD EPYC).", "Together these used 8.9 vCPU-minutes."]}}